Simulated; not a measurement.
{"formula": "Bi2SeSI2", "space_group": "Pm", "property": "refractive index and optical absorption", "method": {"name": "r²SCAN with spin–orbit coupling, by independent particles, with the shift that would give HSE06's gap without the coupling, and without excitons, local fields or phonons", "program": "dft", "known_error": "In our tests it missed 15 measured gaps of compounds of Tl, Pb or Bi by 0.4 eV on average, mostly too low, and eight refractive indices were 4% too high."}, "notes": ["Each transition is smeared by 0.1 eV, which limits how well an onset is placed.", "Local fields would lower the index and the absorption most for light polarised perpendicular to its layers. In our tests on four layered semiconductors, that index less the one within the layers was 0.2 to 0.6 too high, so a large birefringence may be half the real one, and a small one many times too small or of the wrong sign.", "The remaining notes are on the crystal's structure and ground state.", "Without spin–orbit coupling, the gap in r²SCAN+rVV10 of a compound of Pb, Bi or Po can be far wider than the real one, as it is in PbTe and Bi₂Te₃.", "With spin–orbit coupling a gap in r²SCAN+rVV10 is usually too narrow, so it needn't be nearer the real one than the gap without."], "structure": {"cell": {"a": 6.788, "b": 4.186, "c": 7.468, "beta": 92.93}, "sites": [["Bi", "1a", 0, 0, 0], ["Bi", "1b", 0.0352, 0.5, 0.4392], ["Se", "1a", 0.2659, 0, 0.2984], ["S", "1b", 0.7983, 0.5, 0.1418], ["I", "1a", 0.7343, 0, 0.6118], ["I", "1b", 0.2989, 0.5, 0.8273]], "relaxed_in": "r²SCAN+rVV10", "starting_structure": "a calculated one from the Open Quantum Materials Database"}, "values": {"refractive_index_at_long_wavelengths": 3.12, "electronic_permittivity": 9.74, "refractive_index_at_589_nm": 3.53, "refractive_index_at_589_nm_by_polarisation": {"at 33° from c": 3.38, "at 30° from a": 3.53, "along b": 3.72}, "birefringence_at_long_wavelengths": 0.379, "birefringence_at_589_nm": 0.333, "abbe_number": null, "onset_of_direct_absorption_at_1_per_μm_eV": 1.4, "onset_above_band_gap_eV": 0.23, "onset_of_direct_absorption_at_10_per_μm_eV": 1.74, "direct_absorption_at_589_nm_per_μm": 19, "efficiency_of_an_ideal_solar_cell_0.5_μm_thick_by_direct_absorption_percent": 26.4}, "ground_state": {"method": "r²SCAN+rVV10", "program": "dft", "energy_above_hull_meV_per_atom": 22, "magnetic_order": "none"}, "notes_on_the_results": {"notes": ["Every transition is moved up by 0.31 eV, which without the coupling would make the least direct gap 2.24 eV, as in HSE06. The coupling narrows r²SCAN's least direct gap by 0.88 eV, to 1.05 eV, which the shift makes 1.36 eV. It narrows r²SCAN's band gap by 0.81 eV, and the same change turns the 1.99 eV in HSE06 into 1.18 eV.", "Some polarisation reaches 1 per μm at 1.36 eV, and at 1.59 eV all of them do, a spread of 0.23 eV. The first polarisation lies along b and the last nearly perpendicular to the bc plane, 90° apart.", "Up to 8 eV, the mean ε₂, smoothed by 0.1 eV, has peaks of 13 at 3.5 eV and 11 at 4.9 eV.", "Light of 589 nm lies above the direct gap, so the index there is the real part of a complex one, which we haven't tested and which can change fast with the wavelength. The mean index doesn't rise from 656 nm to 486, where it is 3.70 and 3.47, so it has no Abbe number.", "Sunlight (AM1.5G) offers 41.1 mA/cm² above the band gap of 1.18 eV, of which a film 500 nm thick on a mirror, with no reflection at its front, absorbs 32.6 by direct transitions. With only the radiative loss of a perfect absorber with that gap, a film's efficiency would be 26.4%.", "Without the coupling, by the same functional and shift, absorption would reach 1 per μm at 2.36 eV, which is 0.37 eV above its band gap of 1.99 eV; the spread between polarisations would be 0.25 eV; the index at 589 nm would be 3.35; a film's efficiency would be 13.0%."]}, "run_times": {"this_property": ["r²SCAN single point, 2 runs (6 atoms): 7 s (48 k-points) and 15 s (180 k-points) on 4 vCPUs (AMD EPYC).", "r²SCAN single point with band energies, 2 runs (6 atoms, 48 k-points): 14 s (bands at 42 k-points) and 17 s (bands at 102 k-points) on 4 vCPUs (AMD EPYC).", "HSE06 single point with band energies (6 atoms, 48 k-points, bands at 4 k-points): 19 s on 16 vCPUs (AMD EPYC).", "r²SCAN+SOC single point with band energies (6 atoms, 48 k-points, with a search for the band edges over many further k-points): 9 s on 16 vCPUs (AMD EPYC).", "r²SCAN+SOC single point with independent-particle optics (6 atoms, 252 k-points, 2,016-point k-mesh for the optics, 160 bands): 5.6 min on 16 vCPUs (AMD EPYC).", "r²SCAN single point with independent-particle optics (6 atoms, 252 k-points, 2,016-point k-mesh for the optics, 80 bands): 62 s on 16 vCPUs (AMD EPYC).", "r²SCAN single point with independent-particle optics (6 atoms, 80 k-points, 20-point k-mesh for the optics, 80 bands, k·p interpolation between the k-points): 38 s on 4 vCPUs (AMD EPYC).", "Together these used 2.0 vCPU-hours."]}}